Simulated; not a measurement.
{"series": "Core levels after a step on bare Mo(110): first WL₆ dissociates at its bond to L; and in this step the fragment gives L to the face", "what_changes": "the ligand L", "about": "These values are gathered from the members' own records, and the series may have further members that aren't given here. A pair of members is compared in the methods that have both. The methods disagree on it if two put it in opposite orders, each by more than any stated margin, and it's otherwise too close to tell if one is within that margin. Signs are counted likewise. A percentage is null where the mean size is within the margin. Agreement between methods doesn't show that they're right.", "quantities": [{"quantity": "W 4f7/2 binding energy from the Fermi level, in eV", "methods_and_checks": ["Plane-wave PAW DFT in VASP 6.6.1, as the difference of total energies with and without a core hole, corrected on a surface for the hole's periodic images. Each functional takes the same structure, which r²SCAN+rVV10 in our DFT code relaxed, mostly from a learned potential's proposal. Each element's binding energies are tied to one measured line, so the functionals' agreement on their size shows little, and it's their changes between members that test them. The runs have a frozen core, and on our test molecules r²SCAN's 2p shifts of Al, Si, P and S were on average 6 to 7% larger than all-electron PySCF's, by up to 0.6 eV, and some metals' were off by as large a share or more. A small shift whose initial- and final-state parts nearly cancel can be off by a larger one. A member with unlike atoms of an element gives the sort that its note names. Unless the quantity names an element, that atom can be of another element from one member to the next, as the one that binds comes first. Outside metals each face has its own zero, its vacuum level, so a change of binding energy between faces includes that of their potentials, and spectra wouldn't show it as it stands. Members can differ in their site and coverage, and their own records have the known errors."], "members": [{"member": "CO", "note": "4f7/2 of W in C4O4W, bonded to 4 C and O, and to 2 Mo of the surface; its sort is unchecked against measurements", "r²SCAN": 31.67, "RPBE": 31.62, "PBEsol": 31.6}, {"member": "F", "note": "4f7/2 of W in F4W, bonded to 4 F, and to Mo of the surface; its sort is unchecked against measurements", "r²SCAN": 32.94, "RPBE": 32.85, "PBEsol": 32.83}], "agreement": {"margin": 0.1, "all methods": {"on_each_member's_sign": {"agree": 2, "disagree": 0}, "on_each_pair's_order": {"agree": 1, "disagree": 0}}, "RPBE against r²SCAN": {"on_each_member's_sign": {"agree": 2, "disagree": 0}, "on_each_pair's_order": {"agree": 1, "disagree": 0}, "mean_difference": -0.07, "mean_absolute_difference_as_percent_of_the_mean_size": 0.2, "mean_absolute_difference_in_changes_between_members_as_percent_of_their_mean_size": 3.1}, "PBEsol against r²SCAN": {"on_each_member's_sign": {"agree": 2, "disagree": 0}, "on_each_pair's_order": {"agree": 1, "disagree": 0}, "mean_difference": -0.09, "mean_absolute_difference_as_percent_of_the_mean_size": 0.3, "mean_absolute_difference_in_changes_between_members_as_percent_of_their_mean_size": 3.1}}}, {"quantity": "shift from the substrate's own line, of a surface atom that the species has changed, in eV", "methods_and_checks": ["Plane-wave PAW DFT in VASP 6.6.1, as the difference of total energies with and without a core hole, corrected on a surface for the hole's periodic images. Each functional takes the same structure, which r²SCAN+rVV10 in our DFT code relaxed, mostly from a learned potential's proposal. Each element's binding energies are tied to one measured line, so the functionals' agreement on their size shows little, and it's their changes between members that test them. The runs have a frozen core, and on our test molecules r²SCAN's 2p shifts of Al, Si, P and S were on average 6 to 7% larger than all-electron PySCF's, by up to 0.6 eV, and some metals' were off by as large a share or more. A small shift whose initial- and final-state parts nearly cancel can be off by a larger one. A member with unlike atoms of an element gives the sort that its note names. Unless the quantity names an element, that atom can be of another element from one member to the next, as the one that binds comes first. Outside metals each face has its own zero, its vacuum level, so a change of binding energy between faces includes that of their potentials, and spectra wouldn't show it as it stands. Members can differ in their site and coverage, and their own records have the known errors."], "members": [{"member": "CO", "note": "3d5/2 of surface Mo bonded to 10 Mo, and to 2 C and O of the species; its sort is unchecked against measurements", "r²SCAN": 0.28, "RPBE": 0.24, "PBEsol": 0.23}, {"member": "F", "note": "3d5/2 of surface Mo bonded to 10 Mo, and to F of the species; its sort is unchecked against measurements", "r²SCAN": -0.03, "RPBE": -0.05, "PBEsol": -0.04}], "agreement": {"margin": 0.1, "all methods": {"on_each_member's_sign": {"agree": 1, "disagree": 0, "too_close_to_tell": 1}, "on_each_pair's_order": {"agree": 1, "disagree": 0}}, "RPBE against r²SCAN": {"on_each_member's_sign": {"agree": 1, "disagree": 0, "too_close_to_tell": 1}, "on_each_pair's_order": {"agree": 1, "disagree": 0}, "mean_difference": -0.03, "mean_absolute_difference_as_percent_of_the_mean_size": 19.4, "mean_absolute_difference_in_changes_between_members_as_percent_of_their_mean_size": 6.5}, "PBEsol against r²SCAN": {"on_each_member's_sign": {"agree": 1, "disagree": 0, "too_close_to_tell": 1}, "on_each_pair's_order": {"agree": 1, "disagree": 0}, "mean_difference": -0.03, "mean_absolute_difference_as_percent_of_the_mean_size": 19.4, "mean_absolute_difference_in_changes_between_members_as_percent_of_their_mean_size": 12.9}}}]}